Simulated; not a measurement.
{"material": "I4/mcm Mo₅Si₃(110) on Pm-3m YB₆(110)", "family": "joints between two conductors", "design": {"substrate": "YB6", "film": "Mo5Si3", "fit": 1}, "method": "One abrupt interface between two stoichiometric slabs in vacuum, at 0 K, with the film strained to the substrate. Indices are on the axes of each space group's standard setting. Each crystal was relaxed beforehand in r²SCAN+rVV10 in VASP. The learned potential PET-MAD ranked its faces and endings, and with D3 chose the arrangement, and but for magnetic metals and some other magnets set the film's thinning and inner displacements and each slab's far face, which DFT holds as they are. r²SCAN+rVV10 in our DFT code (PAW, 480 eV, dipole correction) relaxed up to 6 Å on each side of the interface, and the same atoms of each slab alone, for up to three pairs of endings. The values are those of the pair with the highest work of separation less the cost of its two cuts, which is the potential's less what the bare slabs gain in DFT.", "check_against_measurements": {"summary": "The works were compared with published values for 30 pairs. The 6 pairs of solid elements, whose values rest on estimated surface energies, were 0.27 J/m² off (root mean square), but the 24 of a metal on a carbide, nitride or boride, mostly measured as liquid drops and then raised by 28% (the median by which the solid metals' calculated surface energies exceed their liquids' measured surface tensions), were 1.3 J/m² too high on average, and their differences hardly beat predicting none (1.15 against 1.26 J/m²). The work functions of 41 faces, nearly all of elements, were 0.31 eV off, and 0.11 eV too low on average. Works between other compounds, and the distance, are unchecked. About a fifth of the library was added after this comparison: most of its magnets, ordered alloys and semimetals, every crystal of over 24 atoms, and those with Pr, Nd or a noble gas.", "properties": {"work of separation": {"bar": "missed, with an error in a change of 1.18 J/m², against a bar of 0.45 and 1.44 for predicting no change", "least_change_taken_as_resolved": "1.45 J/m²"}, "contact potential": {"bar": "missed, with an error in a change of 0.41 eV, against a bar of 0.30 and 0.82 for predicting no change", "least_change_taken_as_resolved": "0.45 eV"}}}, "warnings": ["Nothing tests how far the two crystals would react in time, or whether this interface could be grown. Other faces, endings or oxygen contents can give very different values."], "caution": "Some of these results are doubtful; see the notes after them.", "substrate": {"formula": "YB6", "space_group": "Pm-3m", "lattice_lengths_A": [4.086, 4.086, 4.086], "face": "(110)", "cells_in_the_ending": 1, "outer_planes_before_relaxing": "B₂, B₂ at 1.1 Å, YB₂ at 2.0 Å, B₂ at 2.9 Å", "on_the_relaxed_bare_face": "each element's outermost atom lies at a depth of 0.0 Å for B and 1.5 Å for Y", "bare_work_function_eV": 5.52}, "film": {"formula": "Mo5Si3", "space_group": "I4/mcm", "lattice_lengths_A": [9.634, 9.634, 4.892], "face": "(110)", "cells_in_the_ending": 1, "outer_planes_before_relaxing": "Mo₂Si, Mo₂ at 1.0 Å, Mo₂Si₂ at 2.4 Å", "on_the_relaxed_bare_face": "each element's outermost atom lies at a depth of 0.0 Å for Si and 0.3 Å for Mo", "note": "The lattice lengths are the unstrained crystal's, and the bare levels the strained film's.", "bare_work_function_eV": 4.69}, "fit": "3 cells of Mo₅Si₃(110) on 4 of YB₆(110), with [1-11] along [1-11], in 94.4 Å² and 208 atoms; the film is strained by −2.1% and −3.6% in the plane and +2.2% along its normal", "values": {"work_of_separation_J_per_m2": 3.96, "shortest_distance_across_A": 2.0, "contact_potential_eV": -0.82}, "standard_errors": {}, "definitions": {"work_of_separation_J_per_m2": "The energy to part the interface into two relaxed slabs, with the film still strained.", "shortest_distance_across_A": "The shortest distance between an atom of the substrate and one of the film.", "contact_potential_eV": "The film's work function less the substrate's, on the bare faces that join."}, "search": ["the learned potential PET-MAD, with D3's dispersion, relaxed 48 placings of 6 pairs of endings, and has a work of separation of 3.81 J/m² for this one", "YB₆ ends, before relaxing and in one cell of its face, in B₂, B₂ at 1.1 Å, YB₂ at 2.0 Å, B₂ at 2.9 Å", "Mo₅Si₃ ends, before relaxing and in one cell of its face, in Mo₂Si, Mo₂ at 1.0 Å, Mo₂Si₂ at 2.4 Å"], "other_endings": ["in the same DFT with YB₆ ending in YB₂, B₂ at 0.9 Å, B₂ at 2.0 Å, YB₂ at 2.9 Å, which ranks 1.13 J/m² behind: contact potential +1.08 eV and work of separation 2.90 J/m², with a bare work function of 3.61 eV for YB₆ and Si–B nearest across (its joined cell's furthest atom, of B, moved 0.67 Å)", "in the same DFT with Mo₅Si₃ ending in Si, Mo₂Si at 1.0 Å, Mo₂ at 2.0 Å (the cut goes through a plane of Si₂, and leaves it partly filled, with Si), which ranks 1.23 J/m² behind: contact potential −0.56 eV and work of separation 2.82 J/m², with a bare work function of 4.96 eV for Mo₅Si₃ and Si–B nearest across (its joined cell's furthest atom, of B, moved 1.37 Å; less sure, for a rearranged joined cell and a rearranged bare slab)"], "bonding": "shortest distance across 2.00 Å (Si–B, the film's atom first); contacts within 1.17 times their covalent radii and 0.7 Å of both atoms' shortest: Si–B 4.2 per nm² at 2.00–2.09 Å, Mo–B 33.9 per nm² at 2.15–2.74 Å", "structure": {"cell_A": [[4.086, 5.778, 0.0], [-12.258, 5.778, 0.0], [0.0, 0.0, 38.4]], "symbols": "Y B B B B B B Y B B B B B B Y B B B B B B Y B B B B B B Y B B B B B B Y B B B B B B Y B B B B B B Y B B B B B B Y B B B B B B Y B B B B B B Y B B B B B B Y B B B B B B Y B B B B B B Y B B B B B B Y B B B B B B Y B B B B B B Si Si Mo Mo Si Mo Mo Mo Mo Si Si Mo Mo Si Mo Mo Si Si Mo Mo Si Mo Mo Mo Mo Si Si Mo Mo Si Mo Mo Si Si Mo Mo Si Mo Mo Mo Mo Si Si Mo Mo Si Mo Mo Si Si Mo Mo Si Mo Mo Mo Mo Si Si Mo Mo Si Mo Mo Si Si Mo Mo Si Mo Mo Mo Mo Si Si Mo Mo Si Mo Mo Si Si Mo Mo Si Mo Mo Mo Mo Si Si Mo Mo Si Mo Mo", "substrate_atoms": 112, "positions_from_the_learned_potential_A": [[-8.19, 5.79, 7.31], [-4.86, 8.66, 7.05], [-7.42, 8.66, 7.05], [-6.14, 7.75, 7.59], [-6.14, 9.58, 7.59], [-6.14, 6.67, 8.85], [-10.22, 4.89, 8.85], [-8.14, 8.66, 9.68], [-4.91, 5.78, 9.76], [-7.36, 5.78, 9.76], [-10.22, 4.9, 10.6], [-6.13, 6.65, 10.6], [-6.13, 9.54, 11.74], [-6.13, 7.8, 11.74], [-8.14, 5.81, 12.59], [-4.89, 8.7, 12.59], [-7.36, 8.65, 12.63], [-6.06, 7.79, 13.45], [-6.14, 9.55, 13.5], [-6.03, 6.59, 14.52], [-10.24, 4.95, 14.68], [-8.2, 8.62, 15.52], [-4.91, 5.69, 15.49], [-7.37, 5.9, 15.26], [-9.84, 4.95, 16.38], [-6.16, 6.71, 16.21], [-5.13, 9.55, 17.43], [-5.7, 7.93, 17.18], [-4.1, 5.79, 7.31], [-4.86, 2.89, 7.05], [-3.33, 8.66, 7.05], [-2.05, 7.75, 7.59], [-6.14, 3.8, 7.59], [-2.05, 6.67, 8.85], [-6.14, 4.89, 8.85], [-4.06, 8.66, 9.68], [-0.82, 5.78, 9.76], [-3.28, 5.78, 9.76], [-6.13, 4.9, 10.6], [-2.05, 6.65, 10.6], [-6.13, 3.76, 11.74], [-2.04, 7.8, 11.74], [-4.0, 5.73, 12.7], [-4.89, 2.88, 12.59], [-3.27, 8.68, 12.58], [-2.05, 7.79, 13.44], [-6.12, 3.74, 13.47], [-2.05, 6.69, 14.62], [-6.13, 4.86, 14.63], [-3.95, 8.6, 15.33], [-0.82, 5.82, 15.47], [-3.27, 5.85, 15.52], [-6.4, 4.95, 16.37], [-2.02, 6.79, 16.42], [-7.01, 3.94, 17.68], [-1.85, 8.0, 17.69], [-0.01, 0.01, 7.31], [-8.94, 8.66, 7.05], [0.75, 2.88, 7.05], [-10.23, 7.75, 7.59], [2.03, 3.8, 7.59], [-10.22, 6.67, 8.85], [2.03, 4.89, 8.85], [0.03, 2.88, 9.68], [-9.0, 5.78, 9.76], [-11.45, 5.78, 9.76], [2.04, 4.9, 10.6], [-10.22, 6.65, 10.6], [2.04, 3.76, 11.74], [-10.21, 7.8, 11.74], [-8.23, 11.47, 12.59], [-9.0, 8.63, 12.64], [0.8, 2.92, 12.57], [-10.33, 7.78, 13.48], [2.03, 3.72, 13.49], [-10.39, 6.67, 14.68], [2.06, 4.81, 14.68], [-0.06, 3.02, 15.49], [-8.98, 5.96, 15.31], [-11.4, 5.7, 15.78], [1.87, 4.87, 16.49], [-10.06, 6.79, 16.42], [1.21, 3.8, 17.72], [-9.99, 7.95, 17.68], [-0.01, 5.79, 7.31], [-0.77, 2.89, 7.05], [-3.33, 2.88, 7.05], [-2.05, 1.97, 7.59], [-2.05, 3.8, 7.59], [2.03, 6.67, 8.85], [-2.05, 4.89, 8.85], [-4.06, 2.88, 9.68], [3.26, 5.78, 9.76], [0.81, 5.78, 9.76], [-2.05, 4.9, 10.6], [2.04, 6.65, 10.6], [-2.04, 3.76, 11.74], [-2.04, 2.02, 11.74], [-0.01, 5.73, 12.6], [-0.82, 2.91, 12.59], [-3.26, 2.87, 12.61], [-1.99, 1.97, 13.47], [-2.05, 3.76, 13.5], [2.13, 6.53, 14.57], [-2.05, 4.96, 14.64], [-4.1, 2.64, 15.3], [3.27, 5.6, 15.66], [0.82, 5.77, 15.44], [-2.04, 5.04, 16.42], [2.03, 6.64, 16.29], [-2.73, 3.72, 17.17], [-1.96, 2.25, 17.14], [-7.15, 3.99, 31.35], [-1.71, 7.84, 31.35], [-2.67, 5.72, 30.25], [-4.83, 4.19, 30.24], [-5.11, 6.88, 30.3], [-7.02, 5.53, 29.27], [-3.21, 8.23, 29.27], [-4.44, 5.92, 27.85], [-3.07, 3.99, 27.85], [-1.9, 6.26, 27.85], [-5.61, 3.64, 27.85], [-3.19, 8.24, 26.46], [-7.04, 5.52, 26.46], [-5.12, 6.88, 25.54], [-4.83, 4.19, 25.42], [-2.68, 5.72, 25.42], [-1.71, 7.84, 24.39], [-7.16, 3.99, 24.39], [-4.04, 7.64, 23.38], [-6.19, 6.12, 23.38], [-3.75, 4.96, 23.26], [-5.68, 3.6, 22.34], [-1.84, 6.31, 22.31], [-3.09, 4.0, 20.92], [-4.43, 5.92, 20.93], [-3.25, 8.18, 20.96], [-6.94, 5.59, 20.95], [-1.79, 6.35, 19.48], [-5.7, 3.61, 19.55], [-3.74, 4.96, 18.58], [-6.19, 6.08, 18.5], [-3.97, 7.76, 18.57], [-9.88, 7.84, 31.35], [-8.52, 5.91, 31.35], [-5.39, 9.57, 30.25], [-7.55, 8.04, 30.24], [-7.84, 10.73, 30.3], [2.51, 3.61, 29.27], [-10.02, 6.3, 29.27], [-7.16, 9.77, 27.85], [-5.8, 7.84, 27.85], [-8.71, 4.34, 27.85], [-8.33, 7.49, 27.85], [-10.0, 6.31, 26.46], [2.49, 3.59, 26.46], [-7.84, 10.73, 25.54], [-7.56, 8.04, 25.42], [-5.4, 9.57, 25.42], [-8.52, 5.92, 24.39], [-9.89, 7.84, 24.39], [-10.85, 5.71, 23.38], [-8.92, 9.97, 23.38], [-6.48, 8.8, 23.28], [-8.4, 7.45, 22.3], [-8.64, 4.39, 22.32], [-5.79, 7.87, 20.94], [-7.17, 9.76, 20.98], [-10.09, 6.24, 20.92], [2.56, 3.65, 20.94], [-8.62, 4.42, 19.56], [-8.45, 7.38, 19.5], [-6.66, 8.86, 18.67], [-8.98, 9.92, 18.56], [-10.78, 5.74, 18.38], [-0.34, 5.92, 31.35], [1.02, 3.99, 31.35], [0.06, 1.86, 30.25], [1.98, 6.11, 30.24], [-2.39, 3.02, 30.3], [-0.21, 7.46, 29.27], [-0.48, 4.37, 29.27], [-1.72, 2.07, 27.85], [3.74, 5.91, 27.85], [0.82, 2.41, 27.85], [1.2, 5.57, 27.85], [-0.47, 4.39, 26.46], [-0.23, 7.45, 26.46], [-2.39, 3.03, 25.54], [1.98, 6.12, 25.42], [0.04, 1.86, 25.42], [1.01, 3.99, 24.39], [-0.35, 5.92, 24.39], [-1.32, 3.79, 23.38], [-3.46, 2.27, 23.38], [-1.03, 1.11, 23.27], [1.14, 5.52, 22.31], [0.9, 2.45, 22.33], [3.73, 5.92, 20.96], [-1.7, 2.06, 20.92], [-0.55, 4.35, 20.98], [-0.15, 7.48, 20.99], [0.93, 2.41, 19.53], [1.1, 5.49, 19.52], [-1.01, 1.08, 18.59], [-3.63, 2.3, 18.61], [-1.1, 3.78, 18.57]], "relaxed_positions_A": [[-8.19, 5.79, 7.31], [-4.86, 8.66, 7.05], [-7.42, 8.66, 7.05], [-6.14, 7.75, 7.59], [-6.14, 9.58, 7.59], [-6.14, 6.67, 8.85], [-10.22, 4.89, 8.85], [-8.14, 8.66, 9.68], [-4.91, 5.78, 9.76], [-7.36, 5.78, 9.76], [-10.22, 4.9, 10.6], [-6.13, 6.65, 10.6], [-6.13, 9.54, 11.74], [-6.13, 7.8, 11.74], [-8.21, 5.82, 12.49], [-4.89, 8.7, 12.59], [-7.35, 8.65, 12.64], [-6.06, 7.79, 13.46], [-6.14, 9.55, 13.51], [-6.03, 6.59, 14.56], [-10.24, 4.95, 14.69], [-8.16, 8.64, 15.67], [-4.91, 5.7, 15.51], [-7.37, 5.89, 15.3], [-9.85, 4.96, 16.4], [-6.16, 6.69, 16.26], [-5.25, 9.56, 17.47], [-5.75, 7.93, 17.22], [-4.1, 5.79, 7.31], [-4.86, 2.89, 7.05], [-3.33, 8.66, 7.05], [-2.05, 7.75, 7.59], [-6.14, 3.8, 7.59], [-2.05, 6.67, 8.85], [-6.14, 4.89, 8.85], [-4.06, 8.66, 9.68], [-0.82, 5.78, 9.76], [-3.28, 5.78, 9.76], [-6.13, 4.9, 10.6], [-2.05, 6.65, 10.6], [-6.13, 3.76, 11.74], [-2.04, 7.8, 11.74], [-4.02, 5.74, 12.51], [-4.89, 2.89, 12.6], [-3.27, 8.67, 12.59], [-2.04, 7.79, 13.46], [-6.13, 3.74, 13.48], [-2.05, 6.69, 14.65], [-6.13, 4.86, 14.66], [-4.01, 8.71, 15.36], [-0.82, 5.81, 15.51], [-3.28, 5.86, 15.55], [-6.38, 4.94, 16.41], [-2.03, 6.79, 16.46], [-6.84, 3.91, 17.72], [-1.85, 8.02, 17.72], [-0.01, 0.01, 7.31], [-8.94, 8.66, 7.05], [0.75, 2.88, 7.05], [-10.23, 7.75, 7.59], [2.03, 3.8, 7.59], [-10.22, 6.67, 8.85], [2.03, 4.89, 8.85], [0.03, 2.88, 9.68], [-9.0, 5.78, 9.76], [-11.45, 5.78, 9.76], [2.04, 4.9, 10.6], [-10.22, 6.65, 10.6], [2.04, 3.76, 11.74], [-10.21, 7.8, 11.74], [-8.21, 11.5, 12.49], [-9.0, 8.63, 12.65], [0.8, 2.91, 12.58], [-10.32, 7.78, 13.48], [2.04, 3.71, 13.51], [-10.38, 6.67, 14.68], [2.06, 4.81, 14.71], [-0.08, 2.95, 15.53], [-8.98, 5.95, 15.33], [-11.41, 5.7, 15.77], [1.88, 4.88, 16.54], [-10.07, 6.78, 16.45], [1.19, 3.81, 17.76], [-10.01, 7.95, 17.72], [-0.01, 5.79, 7.31], [-0.77, 2.89, 7.05], [-3.33, 2.88, 7.05], [-2.05, 1.97, 7.59], [-2.05, 3.8, 7.59], [2.03, 6.67, 8.85], [-2.05, 4.89, 8.85], [-4.06, 2.88, 9.68], [3.26, 5.78, 9.76], [0.81, 5.78, 9.76], [-2.05, 4.9, 10.6], [2.04, 6.65, 10.6], [-2.04, 3.76, 11.74], [-2.04, 2.02, 11.74], [-0.0, 5.72, 12.51], [-0.82, 2.91, 12.6], [-3.26, 2.87, 12.63], [-2.0, 1.96, 13.47], [-2.05, 3.76, 13.52], [2.12, 6.51, 14.58], [-2.06, 4.96, 14.65], [-4.04, 2.66, 15.36], [3.27, 5.63, 15.69], [0.81, 5.77, 15.49], [-2.07, 5.03, 16.44], [2.02, 6.67, 16.31], [-2.76, 3.76, 17.25], [-1.99, 2.28, 17.16], [-7.14, 4.01, 31.42], [-1.69, 7.85, 31.42], [-2.65, 5.73, 30.32], [-4.82, 4.2, 30.31], [-5.1, 6.89, 30.37], [-7.01, 5.55, 29.34], [-3.19, 8.24, 29.34], [-4.42, 5.93, 27.92], [-3.06, 4.0, 27.92], [-1.89, 6.28, 27.92], [-5.59, 3.65, 27.92], [-3.18, 8.25, 26.53], [-7.03, 5.53, 26.53], [-5.1, 6.89, 25.61], [-4.82, 4.2, 25.49], [-2.66, 5.73, 25.49], [-1.7, 7.86, 24.46], [-7.15, 4.0, 24.46], [-4.03, 7.67, 23.43], [-6.18, 6.12, 23.45], [-3.74, 4.97, 23.31], [-5.68, 3.62, 22.4], [-1.82, 6.32, 22.38], [-3.09, 4.0, 20.99], [-4.41, 5.94, 20.97], [-3.24, 8.18, 21.02], [-6.92, 5.63, 21.01], [-1.78, 6.41, 19.53], [-5.68, 3.61, 19.61], [-3.74, 4.98, 18.63], [-6.19, 6.07, 18.54], [-4.01, 7.81, 18.58], [-9.86, 7.86, 31.42], [-8.5, 5.93, 31.42], [-5.38, 9.58, 30.32], [-7.54, 8.05, 30.31], [-7.82, 10.74, 30.37], [2.53, 3.62, 29.34], [-10.0, 6.31, 29.34], [-7.15, 9.78, 27.92], [-5.78, 7.85, 27.92], [-8.7, 4.35, 27.92], [-8.32, 7.51, 27.92], [-9.99, 6.33, 26.53], [2.5, 3.61, 26.53], [-7.83, 10.75, 25.61], [-7.54, 8.06, 25.49], [-5.39, 9.58, 25.49], [-8.51, 5.93, 24.46], [-9.87, 7.86, 24.46], [-10.84, 5.73, 23.44], [-8.9, 9.97, 23.43], [-6.46, 8.81, 23.32], [-8.41, 7.46, 22.34], [-8.62, 4.41, 22.35], [-5.79, 7.89, 20.97], [-7.17, 9.78, 21.02], [-10.1, 6.24, 20.97], [2.57, 3.65, 20.98], [-8.56, 4.44, 19.59], [-8.49, 7.41, 19.53], [-6.68, 8.86, 18.73], [-9.01, 9.99, 18.58], [-10.8, 5.74, 18.44], [-0.33, 5.93, 31.42], [1.03, 4.0, 31.42], [0.07, 1.88, 30.32], [1.99, 6.13, 30.31], [-2.37, 3.04, 30.37], [-0.2, 7.47, 29.34], [-0.47, 4.39, 29.34], [-1.7, 2.08, 27.92], [3.75, 5.93, 27.92], [0.84, 2.42, 27.92], [1.22, 5.58, 27.92], [-0.45, 4.4, 26.53], [-0.22, 7.46, 26.53], [-2.38, 3.04, 25.61], [1.99, 6.13, 25.49], [0.06, 1.88, 25.49], [1.02, 4.01, 24.46], [-0.34, 5.93, 24.46], [-1.3, 3.81, 23.44], [-3.45, 2.27, 23.44], [-1.03, 1.12, 23.31], [1.14, 5.53, 22.36], [0.92, 2.46, 22.38], [3.72, 5.94, 20.99], [-1.68, 2.09, 20.96], [-0.56, 4.36, 21.02], [-0.14, 7.48, 21.05], [0.93, 2.43, 19.55], [1.09, 5.49, 19.56], [-1.04, 1.12, 18.6], [-3.62, 2.3, 18.67], [-1.08, 3.81, 18.6]], "largest_force_eV_per_A": 0.06}, "notes_on_the_results": {"warnings": ["Alone, the slab of YB₆ has rearranged, moving an atom of B by 2.2 Å. Its bare levels are that slab's, and the work is measured against it."]}, "run_times": ["structure search with the learned potential PET-MAD and D3 (208 atoms): 572 s on 16 vCPUs (AMD EPYC).", "r²SCAN+rVV10 relaxation of a slab in our DFT code, 7 runs (96 to 208 atoms): 115 to 1,320 s each on 16 vCPUs (Intel Xeon).", "r²SCAN+rVV10 single point of a slab in our DFT code, 3 runs (208 atoms): 229 to 417 s each on 60 vCPUs (AMD EPYC, Intel Xeon).", "r²SCAN+rVV10 single point of a slab in our DFT code, 4 runs (96 to 112 atoms): 126 to 361 s each on 16 vCPUs (Intel Xeon)."]}